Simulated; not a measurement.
{"formula": "InAl7N8", "space_group": "Cm", "property": "point defect", "of": {"defect": "N vacancy", "site": ["N", "4b", 0.0273, 0.2674, 0.1858]}, "method": {"name": "r²SCAN supercell at one k-point, searched from several starting structures in PBEsol, corrected for its size, and set against HSE06's band edges, with the energies of the states that are stable or nearly so from a larger supercell of 128 atoms", "program": "VASP 6.6.1, with our DFT code for the band edges and the permittivity, and pydefect 0.10.1 for the correction", "known_error": "Seven anion vacancies' levels were 0.6 eV from measured ones on average; formation energies were 0.5 eV off for Schottky and Frenkel pairs, nearly all in halides, and a like calculation of neutral oxygen vacancies was 0.8 eV off; those tests had no larger supercell."}, "notes": ["The remaining notes are on the crystal's structure and ground state.", "The gap in r²SCAN is typically 20 to 30% too narrow, by our tests."], "caution": "Some of these results are doubtful; see the notes after them.", "structure": {"cell": {"a": 10.17, "b": 6.314, "c": 7.463, "beta": 132.77}, "sites": [["In", "2a", 0, 0, 0], ["Al", "2a", 0.0872, 0, 0.6678], ["Al", "2a", 0.5007, 0, 0.0077], ["Al", "2a", 0.5767, 0, 0.6676], ["Al", "4b", 0.2497, 0.2528, 0.5039], ["Al", "4b", 0.3372, 0.2498, 0.1753], ["N", "2a", 0.2086, 0, 0.0022], ["N", "2a", 0.277, 0, 0.6696], ["N", "2a", 0.6919, 0, 0.0059], ["N", "2a", 0.7505, 0, 0.6437], ["N", "4b", 0.0273, 0.2674, 0.1858], ["N", "4b", 0.4389, 0.2528, 0.5055]], "relaxed_in": "r²SCAN", "starting_structure": "an ordered model of a disordered alloy, made by putting other elements into a structure from the Materials Project or the Crystallography Open Database and relaxing it with the learned potential PET-OMat"}, "values": {"host_band_gap_eV": 4.53, "stable_charges": [3, 2, 1, 0, -1], "further_charges_may_be_stable": true, "transition_levels": [{"charges": "+3/+2", "above_valence_band_eV": 0.19, "below_conduction_band_eV": 4.34}, {"charges": "+2/+1", "above_valence_band_eV": 0.52, "below_conduction_band_eV": 4.01}, {"charges": "+1/0", "above_valence_band_eV": 3.78, "below_conduction_band_eV": 0.75}, {"charges": "0/-1", "above_valence_band_eV": 4.46, "below_conduction_band_eV": 0.07}], "formation_energy_with_fermi_level_at_valence_band_top_eV": {"+3": -0.12, "+2": 0.07, "+1": 0.59, "0": 4.38, "-1": 8.84, "-2": 13.69}, "formation_energy_with_fermi_level_in_mid_gap_eV": 2.86, "growth_for_these_energies": {"chemical_potentials_from_elements_at_0_K_eV": {"N": -0.2}, "in_equilibrium_with": ["the phases into which the crystal would decompose, in its place", "elemental In", "solid AlN from the Materials Project"]}, "unpaired_electrons": {"+3": 0, "+2": 1, "+1": 0, "0": 1, "-1": 0}, "capture_of_a_carrier": {"charge_before": 0, "captures": "hole", "zero_phonon_line_eV": 3.78, "relaxation_energy_eV": 0.7, "mean_phonon_energy_meV": 65, "huang_rhys_factor": 10.7, "classical_barrier_to_nonradiative_capture_eV": 3.4, "emission_peak_if_radiative_eV": 3.08, "emission_width_at_300_K_eV": 0.54}}, "ground_state": {"method": "r²SCAN", "program": "our DFT code", "energy_above_hull_meV_per_atom": 46, "magnetic_order": "none"}, "notes_on_the_results": {"notes": ["Charges from +3 to −3 were calculated, in a supercell of 64 atoms whose images lie 9.8 Å apart. There, at one mean-value k-point, away from Γ, VASP relaxed 58 defect structures with PBEsol, and then, with r²SCAN, the best at each charge that the defect held. A relaxation stops, often at its first step in the second functional, once it is predicted to gain under 4 meV more in the first or 8 meV in the second, and that gain is counted. One that runs out of steps may have up to 50 meV left. The size correction (after Kumagai and Oba) uses a static permittivity of 8.2 to 9.5 by axis. Each of three sites of N had its own search through the charges. The numbers here are for the site N5, on which the defect costs least in r²SCAN, to within 0.1 eV, in mid-gap. Of the six sites that N has, only three were calculated.", "Aligned by the mean electrostatic potential, HSE06's valence-band top lies 0.64 eV below r²SCAN's, and its conduction-band bottom 0.08 eV above r²SCAN's, whose gap is 3.81 eV with the supercell's settings. Unless it is said below, a deep level stays put while those edges move, so its depth changes by that edge's shift.", "With r²SCAN, VASP also relaxed the states that are stable or nearly so in a larger supercell, of 128 atoms whose images lie 12.0 Å apart, and corrected them likewise. That changed their energies by +0.13 eV at +3, +0.13 eV at +2, +0.10 eV at +1, +0.10 eV at 0 and +0.16 eV at −1. The results include those changes, while the structures, the relaxation that follows a capture and any other state's energy are the first cell's. Counting from the valence-band top, the first cell alone gave (+3/+2) at 0.19 eV; (+2/+1) at 0.55 eV; (+1/0) at 3.78 eV; (0/−1) at 4.40 eV. A still larger cell might move the formation energy by up to as much again, either way.", "At a charge of +3, its 3 nearest Al (at first 1.87 Å away) move about 0.45 Å outwards, and its nearest In (at first 2.08 Å away) moves about 0.1 Å outwards. At a charge of +2, with one unpaired electron, its 3 nearest Al (at first 1.87 Å away) move by 0.2 to 0.5 Å outwards, and its nearest In (at first 2.08 Å away) moves about 0.2 Å inwards. At a charge of +1, its 3 nearest Al (at first 1.87 Å away) move about 0.15 Å outwards, and its nearest In (at first 2.08 Å away) moves about 0.35 Å inwards. At a charge of 0, with one unpaired electron and 65% of the atoms' spin on two Al, one In and four N, its 3 nearest Al (at first 1.87 Å away) move about 0.1 Å outwards, and its nearest In (at first 2.08 Å away) moves about 0.4 Å inwards. At a charge of −1, its 3 nearest Al (at first 1.87 Å away) move about 0.05 Å outwards, and its nearest In (at first 2.08 Å away) moves about 0.45 Å inwards.", "By these energies the crystal can't form from N₂ at 1000 K and 1 bar (−1.03 eV for N), so, of the growths that its competing phases allow, the one that needs the least of that gas is taken, whether or not it is the best. These energies put the crystal 46 meV per atom above its competing phases of other formulas, so it is taken as level with them, which narrows the chemical potentials' range or fixes them.", "At a charge of 0 the defect can capture a hole from the valence-band top, which frees 3.78 eV. The atoms then move, by 1.7 amu^½ Å in mass-weighted distance, and give 0.70 eV to phonons, so the emission peaks at 3.08 eV. Of that relaxation, 0.23 eV is the correction for the cell's size, mostly for the ions' polarisation beyond it. The motion and its forces are only those within the cell. By the forces that set off that motion, the phonons' mean energy is 65 meV, and so the Huang–Rhys factor is 11. That makes the band 0.50 eV wide at half its height in the cold, and 0.54 eV at 300 K. The two states' parabolas cross 3.4 eV up, which is the classical barrier to capture without light. Any error in HSE06's gap passes into these energies. Stiff modes rule the phonons' mean energy, so the Huang–Rhys factor is a lower bound. In our tests in GaN, this method's emission peaks were 0.15 to 0.9 eV too low.", "That near the valence-band top, and at so high a charge, (+3/+2) may not lie in the gap at all, given the error of the correction for the cell's size.", "The levels on the other sites are only for information, and are from r²SCAN's energies in the first supercell, counted from HSE06's valence-band top. On N3 it costs 1.63 eV more in mid-gap, and has (+3/+2) at 1.02 eV; (+2/+1) at 1.39 eV; (+1/0) at 3.97 eV; (0/−1) at 4.46 eV. On N2 it costs 1.73 eV more in mid-gap, and has (+3/+2) at 0.78 eV; (+2/+1) at 1.06 eV; (+1/0) at 3.85 eV; (0/−1) at 4.46 eV. Another site is within 0.1 eV of the cheapest somewhere in the gap, and its deepest level may differ from the reported site's by over 0.25 eV, so the real crystal may have both sites' levels.", "With the Fermi level at the valence-band top, the formation energy is 19.11 eV at a charge of −3. By these runs that charge is never stable, and in a larger cell the defect may not keep it.", "With the Fermi level less than 0.04 eV above the valence-band top its energy is below zero, so it would form until it had pushed the Fermi level back.", "At a charge of −2, where it isn't stable, the last carriers may be the band's own, which only so small a cell holds near the defect. The size correction reaches 1.7 eV in the first supercell, so the energy at a charge of +3 is less sure. The level (+3/+2) lies inside r²SCAN's own valence band, and would leave the gap if it moved with that edge to HSE06's. The level (+2/+1) lies inside r²SCAN's own valence band, and would leave the gap if it moved with that edge to HSE06's. The level (0/−1) lies inside r²SCAN's own conduction band, and would leave the gap if it moved with that edge to HSE06's. The level (0/−1) lies so near the conduction-band bottom that the charge −1 may not be stable. An element's sites are numbered in the order in which the structure lists them. HSE06 often makes so wide a gap too narrow, by a few tenths of an eV or, in the widest, by over 2 eV, so levels may lie further from one edge or both than is given, and one just inside the true gap may be missed. The edges' error also passes into the formation energies of charged states, and of those with a shallow or localised carrier."]}, "run_times": {"this_property": ["Our DFT code, r²SCAN single point (16 atoms, 63 k-points): 10 s on 4 vCPUs (AMD EPYC).", "Our DFT code, HSE06 single point (16 atoms, 32 k-points): 27 s on 16 vCPUs (AMD EPYC).", "Our DFT code, r²SCAN single point with band energies (16 atoms, 108 k-points, bands at 4 k-points): 10 s on 4 vCPUs (AMD EPYC).", "Our DFT code, r²SCAN DFPT Γ-point phonons, permittivity and Born charges with their ground state (16 atoms, 63 k-points, 63-point k-mesh for the density and further k-points of its own for the field's response): 34 s on 16 vCPUs (Intel Xeon).", "pydefect, finite-size charge corrections, 73 runs: 2 to 3 s each on 4 vCPUs, summing to 2.6 min.", "Its runs, timed or not, include those on the perfect crystal, and any on an element, but not those behind its hull of competing phases."]}}